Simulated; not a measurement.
{"formula": "NbO2", "space_group": "I4_1/a", "property": "Seebeck coefficient against doping and temperature", "of": {"carriers": "electrons"}, "method": {"name": "Boltzmann equation at a constant relaxation time, on r²SCAN's bands with spin–orbit coupling", "program": "The DFT code and BoltzTraP2 26.3.1", "known_error": "In our tests on 18 doped crystals with gaps under 1 eV in r²SCAN, it missed 76 measured coefficients by 24 μV/K in the median, and nine in ten by under 100."}, "notes": ["BoltzTraP2 interpolated the bands from 122 k-points that symmetry leaves distinct, and misses further points near the edges by about 1 meV.", "The undoped values hang on the gap, and the coefficient above all on the assumption that electrons and holes have the same relaxation time. At 300 K they hold only for a perfect crystal, since a real one's defects can outnumber so few carriers. At 300 K the coefficient can be tens of μV/K off, since the sums count no state over 18 kT from the Fermi level.", "Each mass is that of one parabolic band with as many electrons and the same conductivity or Seebeck coefficient. Those are of the electrons alone, and count the undoped crystal's own among them.", "The values without an axis are for grains of all orientations side by side.", "While one sign of carrier conducts, the coefficient depends on how the relaxation time changes with energy, and not on its length. The second set of values has scattering in proportion to the density of states, which in doped crystals missed measurements by more, nearly always falling short, and sometimes had the wrong sign.", "Doping only moves the Fermi level in the static crystal's bands, which is crude at 10²¹ per cm³. Phonon drag and polarons are left out, and whether the crystal can be so doped or so heated isn't calculated.", "The remaining notes are on the crystal's structure and ground state.", "A crystal with this formula and space group has been made, but this one began from another, predicted structure, and needn't have the same arrangement of atoms."], "caution": "Some of these results are doubtful; see the notes after them.", "structure": {"origin_choice": 2, "cell": {"a": 9.688, "c": 5.991}, "sites": [["Nb", "16f", 0.0115, 0.0078, 0.2767], ["O", "16f", 0.1027, 0.4012, 0.0078], ["O", "16f", 0.1094, 0.3851, 0.4868]], "relaxed_in": "r²SCAN", "starting_structure": "a calculated one from the Open Quantum Materials Database"}, "values": {"net_doping_per_cm3": [1e+18, 1e+19, 1e+20, 1e+21], "seebeck_coefficient_microvolt_per_K": {"300 K": [-536, -343, -177, -59], "600 K": [-394, -434, -270, -112], "900 K": [-284, -302, -308, -153]}, "seebeck_coefficient_with_scattering_by_density_of_states_microvolt_per_K": {"300 K": [-429, -239, -98, -26], "600 K": [-427, -354, -184, -53], "900 K": [-310, -304, -234, -81]}, "seebeck_coefficient_by_axis_microvolt_per_K": {"a": {"300 K": [-535, -342, -176, -59], "600 K": [-502, -447, -270, -111], "900 K": [-368, -368, -316, -152]}, "c": {"300 K": [-542, -349, -182, -61], "600 K": [-71, -373, -274, -114], "900 K": [-45, -94, -274, -156]}}, "conductivity_over_relaxation_time_1e18_per_ohm_m_s": {"300 K": [0.035, 0.35, 3.4, 31], "600 K": [0.14, 0.37, 3.3, 30], "900 K": [1.1, 1.3, 3.3, 27]}, "conductivity_over_relaxation_time_by_axis_1e18_per_ohm_m_s": {"a": {"300 K": [0.043, 0.43, 4.3, 39], "600 K": [0.16, 0.45, 4.0, 36], "900 K": [1.3, 1.4, 4.0, 33]}, "c": {"300 K": [0.017, 0.17, 1.8, 17], "600 K": [0.11, 0.2, 1.7, 16], "900 K": [0.88, 0.91, 1.8, 15]}}, "undoped_seebeck_coefficient_microvolt_per_K": {"300 K": -584, "600 K": -363, "900 K": -282}, "undoped_seebeck_coefficient_with_scattering_by_density_of_states_microvolt_per_K": {"300 K": -813, "600 K": -433, "900 K": -310}, "undoped_seebeck_coefficient_by_axis_microvolt_per_K": {"a": {"300 K": -877, "600 K": -502, "900 K": -367}, "c": {"300 K": 136, "600 K": 7, "900 K": -40}}, "undoped_conductivity_over_relaxation_time_1e18_per_ohm_m_s": {"300 K": 0.00036, "600 K": 0.13, "900 K": 1.1}, "undoped_conductivity_over_relaxation_time_by_axis_1e18_per_ohm_m_s": {"a": {"300 K": 0.00038, "600 K": 0.14, "900 K": 1.2}, "c": {"300 K": 0.00031, "600 K": 0.1, "900 K": 0.88}}, "undoped_carriers_of_each_sign_per_cm3": {"300 K": 8500000000000000.0, "600 K": 3.2e+18, "900 K": 3.2e+19}, "fermi_level_above_the_conduction_band_bottom_eV": {"300 K": [-0.08, -0.02, 0.06, 0.21], "600 K": [-0.17, -0.12, 0.01, 0.19], "900 K": [-0.16, -0.15, -0.06, 0.16]}, "conductivity_mass_in_electron_masses": {"300 K": [0.81, 0.82, 0.82, 0.9], "600 K": [0.86, 0.86, 0.86, 0.95], "900 K": [0.95, 0.95, 0.96, 1.1]}, "seebeck_mass_in_electron_masses": {"300 K": [1.4, 1.4, 1.7, 2.0], "600 K": [1.8, 1.8, 1.9, 2.1], "900 K": [2.0, 2.0, 2.0, 2.1]}, "highest_power_factor_over_relaxation_time_1e10_W_per_m_K2_s": {"300 K": 13, "600 K": 37, "900 K": 62}, "doping_at_that_power_factor_per_cm3": {"300 K": 3e+20, "600 K": 7e+20, "900 K": 1e+21}, "seebeck_coefficient_at_that_power_factor_microvolt_per_K": {"300 K": -108, "600 K": -132, "900 K": -153}, "gap_of_these_bands_eV": 0.5}, "ground_state": {"method": "r²SCAN", "program": "dft", "energy_above_hull_meV_per_atom": 0, "magnetic_order": "none"}, "notes_on_the_results": {"notes": ["The undoped crystal's own electrons and holes change the coefficient by 10 μV/K or more up to 10¹⁹ per cm³ at 600 K and up to 10²⁰ at 900 K, and the second set's often at heavier doping and lower temperature too. Those values hang on the gap, and on giving electrons and holes the same relaxation time. r²SCAN usually makes a gap too narrow. HSE06 gives these bands a gap of 1.27 eV.", "The bands have a gap of 0.50 eV, against a gap of 0.51 eV without spin–orbit coupling.", "Within 0.3 eV of their bottom, the conduction bands have minima at Γ (one valley), at Γ (one valley, 0.04 eV higher), at Γ (one valley, 0.06 eV higher) and at Γ (one valley, 0.08 eV higher).", "The highest power factor is sought among the dopings of 10¹⁷ to 10²¹ per cm³ that give the coefficient the carriers' own sign, and leave the Fermi level within 0.5 eV of the gap. At 900 K it is still rising at one of those limits.", "The remaining notes are on the crystal's structure and ground state.", "At its size, the gap in r²SCAN is typically 20 to 40% too narrow, by our tests, and can be under half the real one."]}, "run_times": {"this_property": ["r²SCAN+SOC single point with band energies, 3 runs (24 atoms, 81 k-points): from 18 s (bands at 7 k-points) to 73 s (bands at 127 k-points) on 16 vCPUs (AMD EPYC), summing to 1.9 min.", "BoltzTraP2, band interpolation and Boltzmann transport (24 atoms, 10 bands, 122 irreducible k-points): 3 s on 4 vCPUs (AMD EPYC).", "BoltzTraP2, band interpolation and search for valleys (24 atoms, 10 bands, 122 irreducible k-points): 2 s on 4 vCPUs (AMD EPYC).", "Together these used 32 vCPU-minutes."]}}